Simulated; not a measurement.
{"formula": "Rh2ZnSi", "space_group": "P4/mmm", "property": "electric field gradients and quadrupole couplings", "method": {"name": "r²SCAN", "program": "dft", "known_error": "In our tests on 74 crystals, 83 quadrupole couplings of various elements lay typically 10% from the measured ones, and within 25% four times in five, though small ones can be far off."}, "notes": ["The gradients are for atoms at rest. Vzz is the tensor's principal value of largest size. A coupling is the size of eQVzz/h, for the isotope's tabulated quadrupole moment Q (Stone, IAEA, INDC(NDS)-0833, 2021)."], "caution": "Some of these results are doubtful; see the notes after them.", "values": {"sites": {"Rh": {"Vzz_1e21_V_per_m2": 1.7, "asymmetry": 0.0}, "Zn": {"Vzz_1e21_V_per_m2": 0.57, "asymmetry": 0.0, "Vzz_axis": "along c", "isotope": "67Zn", "quadrupole_coupling_size_MHz": 1.67, "highest_NQR_line_MHz": 0.501}, "Si": {"Vzz_1e21_V_per_m2": -1.63, "asymmetry": 0.0}}}, "structure": {"cell": {"a": 2.865, "c": 6.322}, "sites": [["Rh", "2g", 0, 0, 0.276], ["Zn", "1c", 0.5, 0.5, 0], ["Si", "1d", 0.5, 0.5, 0.5]], "relaxed_in": "r²SCAN", "starting_structure": "a calculated one from the Open Quantum Materials Database"}, "ground_state": {"method": "r²SCAN", "program": "dft", "energy_above_hull_meV_per_atom": 15, "magnetic_order": "none"}, "notes_on_the_results": {"notes": ["At Zn, a coarser mesh of k-points changes the gradient by 8%.", "At Rh and Si, a coarser mesh of k-points may change the gradient by up to a quarter, or by 0.04 × 10²¹ V/m² where it is small.", "The remaining notes are on the crystal's structure and ground state.", "Learned potentials relaxed some other structures of this formula and put them higher, and DFT didn't calculate them, so one may still be lower."]}, "run_times": {"this_property": ["r²SCAN single point with electric field gradients (4 atoms, 18,816 k-points): 13 s on 16 vCPUs (AMD EPYC).", "r²SCAN single point with electric field gradients (4 atoms, 7,056 k-points): 19 s on 4 vCPUs (AMD EPYC).", "Together these used 4.7 vCPU-minutes."]}}